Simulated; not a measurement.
{"formula": "Sr3V(BO3)3", "space_group": "R-3", "property": "lattice thermal conductivity", "of": {"temperature_K": 300}, "method": {"name": "the phonons' Boltzmann equation with three-phonon, four-phonon and isotope scattering but none by spins, and wave-like tunnelling between branches, on forces from r²SCAN+U", "program": "The DFT code, phono3py 4.13 and FourPhonon 1.3, with our own scripts for the force constants", "known_error": "In our test of r²SCAN near 300 K on 44 crystals that are bonded in three dimensions, it lay typically 13% above single crystals' measured values and 50% above polycrystals', and one in ten was off by a factor of 2. None of those was a metal or a magnet, or held hydrogen."}, "notes": ["The crystal is taken as perfectly ordered, and any mixing of its elements on one kind of site, as in a solid solution, would usually lower the conductivity, and greatly if their masses differ widely.", "The conductivity is a mean over directions, for the perfect lattice as it is at 0 K, whether or not that survives to this temperature.", "The force constants were fitted to the forces in 48 randomly displaced supercells, with Born charges found by perturbation theory with PBEsol+U, on the crystal as relaxed in that, with a U of 2.4 eV on V.", "The forces are those of the ferromagnetic state that was calculated, at 0 K. Heat that the spins carry is left out, and so is their scattering of phonons. That scattering would lower the lattice's part, above all where the spins are disordered. In our test at 300 K, MnF₂, MnO and MnTe, and NiO and Fe₂O₃ with a U, came out at 0.7 to 1.4 times their measured conductivities, but Cr₂O₃ at 3.4 times.", "The strongest bonds set the cubic forces' share, which says little of a loosely held atom.", "The carriers' medians are weighted by the heat that each mode carries, and that of the free path needn't be the product of the other two. These medians follow whichever modes still carry the heat, so more scattering can raise them.", "Branches are counted from the lowest at each wavevector.", "The phonons' mesh has 135 wavevectors, and a listed mode's share of the heat is that of all its equivalent wavevectors together. The modes nearest Γ also stand for the longer waves that the mesh misses, so their shares, and those of the lowest frequencies, depend on the mesh.", "Tunnelling between branches is in the conductivity, and is left out of the shares of the heat and of the medians.", "An element's sites are numbered in the order in which the structure lists them.", "The heat capacity and the diffusivity too are the vibrations' alone.", "Wavevectors q are in the reciprocal axes of the conventional cell.", "The remaining notes are on the crystal's structure and ground state.", "In our tests on oxides, the gap in r²SCAN with a U missed measured ones by 0.5 eV on average, and was about as often too wide as too narrow.", "r²SCAN+U can choose the wrong magnetic order, or give one to a crystal that really has none."], "caution": "Some of these results are doubtful; see the notes after them.", "values": {"conductivity_W_per_m_K": 2.3, "conductivity_by_axis_W_per_m_K": {"a": 1.9, "b": 1.9, "c": 2.9}, "isotopically_pure_conductivity_W_per_m_K": 2.3, "conductivity_in_100_nm_grains_W_per_m_K": 1.9, "conductivity_by_axis_within_one_100_nm_grain_W_per_m_K": {"a": 1.6, "b": 1.6, "c": 2.4}, "frequency_below_which_heat_is_carried_in_100_nm_grains_cm-1": {"50%": 61, "90%": 193}, "percent_of_heat_by_the_lowest_three_branches_in_100_nm_grains": 75, "lattice_thermal_diffusivity_mm2_per_s": 0.95, "isochoric_heat_capacity_MJ_per_m3_K": 2.38, "heat_carriers": {"median_free_path_nm": 19, "median_speed_km_per_s": 3.3, "median_lifetime_ps": 5.9, "percent_of_heat_capacity_that_carries_half_the_heat": 0.61}, "frequency_below_which_heat_is_carried_cm-1": {"50%": 61, "90%": 159}, "percent_of_heat_by_frequency_cm-1": {"0 to 50": 34, "50 to 75": 34, "75 to 100": 14, "100 to 125": 4, "125 to 150": 3, "150 to 175": 2, "175 to 200": 1, "200 to 225": 2, "225 to 250": 2, "over 250": 4}, "percent_of_heat_by_branch": {"1": 25, "2": 30, "3": 25, "4": 2, "5": 1, "6": 1, "7 to 96": 17}, "modes_that_carry_the_most_heat": [{"branch": 3, "at": "q = (1/3, 0, 0)", "equivalent_wavevectors": 6, "frequency_cm-1": 61, "speed_km_per_s": 5.3, "lifetime_ps": 6.0, "percent_of_heat": 9.3}, {"branch": 3, "at": "q = (0, 0, 1/5)", "equivalent_wavevectors": 2, "frequency_cm-1": 51, "speed_km_per_s": 6.6, "lifetime_ps": 12, "percent_of_heat": 6.1}, {"branch": 2, "at": "q = (0, 1/3, 1/5)", "equivalent_wavevectors": 6, "frequency_cm-1": 45, "speed_km_per_s": 3.6, "lifetime_ps": 11, "percent_of_heat": 5.9}, {"branch": 2, "at": "q = (1/3, 0, 0)", "equivalent_wavevectors": 6, "frequency_cm-1": 39, "speed_km_per_s": 3.7, "lifetime_ps": 7.7, "percent_of_heat": 5.8}, {"branch": 2, "at": "q = (1/3, 0, 1/5)", "equivalent_wavevectors": 6, "frequency_cm-1": 46, "speed_km_per_s": 3.2, "lifetime_ps": 10, "percent_of_heat": 4.7}, {"branch": 3, "at": "q = (0, 1/3, 1/5)", "equivalent_wavevectors": 6, "frequency_cm-1": 78, "speed_km_per_s": 5.3, "lifetime_ps": 3.7, "percent_of_heat": 4.5}, {"branch": 1, "at": "q = (1/3, 0, 0)", "equivalent_wavevectors": 6, "frequency_cm-1": 29, "speed_km_per_s": 2.9, "lifetime_ps": 9.5, "percent_of_heat": 4.3}, {"branch": 3, "at": "q = (1/3, 0, 1/5)", "equivalent_wavevectors": 6, "frequency_cm-1": 75, "speed_km_per_s": 5.2, "lifetime_ps": 3.2, "percent_of_heat": 3.8}], "heat_capacity_weighted_anharmonic_linewidth_percent_of_frequency": 2.6, "cubic_forces_at_classical_thermal_displacements_percent_of_harmonic": 13, "four_phonon_percent_of_heat_carrying_phonons_scattering": 5, "tunnelling_percent_of_conductivity": 21}, "structure": {"cell": {"a": 12.002, "c": 9.068}, "sites": [["Sr", "18f", 0.0397, 0.4721, 0.306], ["V", "3a", 0, 0, 0], ["V", "3b", 0, 0, 0.5], ["B", "18f", 0.0551, 0.1875, 0.2319], ["O", "18f", 0.0099, 0.2652, 0.1838], ["O", "18f", 0.0276, 0.8796, 0.1383], ["O", "18f", 0.0486, 0.159, 0.3809]], "relaxed_in": "r²SCAN+U (U = 1 eV on V)", "starting_structure": "a guess, made by putting other elements into another crystal's structure, and relaxing or resizing it with learned potentials"}, "ground_state": {"method": "r²SCAN+U", "program": "dft", "energy_above_hull_meV_per_atom": 0, "magnetic_order": "ferromagnetic", "kind_of_order_is_decided_in_this_method": false}, "notes_on_the_results": {"notes": ["Those differ slightly, which adds to the error of any difference between the runs, and can by itself fail a check.", "The conductivity would be 4% higher without four-phonon scattering, and unchanged in the relaxation-time approximation.", "Our own correction for the longest sound waves, which phono3py's mesh samples poorly, gives 17% of the conductivity.", "The grains' walls are taken to scatter every phonon. The conductivity in grains includes 0.47 W/(m K) of tunnelling, which was calculated again with the walls' scattering added to the modes' widths. The values by axis within one grain include tunnelling.", "Tunnelling isn't calculated again for the mean values without four-phonon scattering and with one isotope of each element, but is held at 0.47 W/(m K).", "By the fitted force constants, the lowest optical mode at Γ is 101 cm⁻¹, with 92% of its kinetic energy on Sr; and the lowest mode of the waves that double the cell, at q = (1/2, 0, 1/2), is 68 cm⁻¹, with 68% of its kinetic energy on Sr and 21% on O (11% on O3). A mode can be low because its atoms are heavy, so these shares needn't show which atom is held most loosely.", "The fitted force constants give no imaginary phonon.", "Its harmonic spectrum, by frozen waves, isn't settled, since shifts of the atoms by about 0.003 Å changed the energy or the moments by more than harmonic forces allow. So its stability isn't known, and the same may have spoilt the numbers here.", "The remaining notes are on the crystal's structure and ground state.", "The magnetic order is undecided, since the lowest states are too close to rank with confidence."]}, "run_times": {"this_property": ["Drawing of randomly displaced supercells: 3 s on 4 vCPUs (AMD EPYC).", "r²SCAN+U single point, 51 runs (spin-polarised): from 65 s (96 atoms, 6 k-points) to 28 min (160 atoms, 2×2×2 k-mesh) on 16 vCPUs, summing to 6.6 h.", "r²SCAN+U single point, with its SCF unconverged (160 atoms, 6 k-points, spin-polarised): 34 min on 16 vCPUs (Intel Xeon).", "r²SCAN+U single point (160 atoms, 6 k-points, spin-polarised): 60 min on 32 vCPUs (Intel Xeon).", "PBEsol+U single point (32 atoms, 3×3×3 k-mesh, spin-polarised): 39 s on 4 vCPUs (Intel Xeon).", "PBEsol+U search for the lowest filling of the orbitals (32 atoms, 2×2×2 k-mesh, spin-polarised, light settings): 2.9 min on 4 vCPUs (Intel Xeon).", "PBEsol+U single point (32 atoms, 3×3×3 k-mesh, spin-polarised): 19 s on 4 vCPUs (Intel Xeon).", "PBEsol+U single point (32 atoms, 100 k-points, spin-polarised): 22 s on 16 vCPUs (Intel Xeon).", "PBEsol+U relaxation (32 atoms, 3×3×3 k-mesh, spin-polarised, 6 steps): 11 s on 16 vCPUs (Intel Xeon).", "PBEsol+U single point with band energies, 2 runs (32 atoms, 100 k-points, spin-polarised): 37 s (bands at 38 k-points) and 38 s (bands at 52 k-points) on 16 vCPUs (Intel Xeon).", "PBEsol+U DFPT permittivity and Born charges with their ground state (32 atoms, 54 k-points, further k-points of its own for the field's response, spin-polarised): 3.7 min on 16 vCPUs (Intel Xeon).", "phono3py and FourPhonon, phonon Boltzmann transport with three-phonon scattering and randomly sampled four-phonon processes, after a fit of force constants to given forces (32 atoms, 135 three-phonon q-points): 6.0 min on 16 vCPUs (Intel Xeon).", "Together these used 150 vCPU-hours."]}}